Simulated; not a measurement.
{"formula": "C14H12AgN3O5", "space_group": "P-1", "property": "orbital make-up of the electronic states", "method": {"name": "r²SCAN+rVV10, with Löwdin's projections of the states", "program": "our DFT code", "known_error": "In our tests on 61 crystals, our DFT code and VASP agreed within 0.05 eV on a centre and 1 point on a share nine times in ten, but another choice of orbitals often changes a share by 10 to 60% of itself, and typically moves a centre by 0.1 eV, or by 0.3 for an early metal's d and 0.7 for a metal's p."}, "notes": ["Our DFT code projects the states on free atoms' orbitals, made orthogonal by Löwdin's method, and our own script averages over energy, so counts and shares are approximate.", "A shell's centre is the mean energy of the middle 80% of its filled states, over all its element's atoms, and its marks are the means around their 10% and 90% points. Its count includes its share of the bonds, so a formally empty shell has one too.", "What a shell has below the lowest energy that is counted, as in the 2s bands of N, O and F, is left out, so its count can be short.", "Energies are from the valence-band top, and states are counted down to −12 eV. A shell may have gaps between its marks, so its centre is a mean and needn't be a level. Weight in a distant band can pull a mark far out, and the centre too.", "The shares of the highest filled and the lowest empty state are means over any states that are degenerate with them. Those within 0.3 eV can differ, since a flatter band nearby can outweigh that state.", "The rest of the states lies in shells that aren't named, such as most elements' outer s, or in no orbital, as between the atoms. Most metals' empty p shells aren't projected on, so their neighbours' counts and shares take in part of that weight.", "The remaining notes are on the crystal's structure and ground state.", "r²SCAN+rVV10 puts Cu's and Ag's filled d levels too high, so such a compound's gap is typically 0.6 to 1.1 eV too narrow, and can close."], "structure": {"cell": {"a": 6.566, "b": 10.096, "c": 10.567, "alpha": 104.3, "beta": 92.48, "gamma": 94.09}, "sites": [["Ag", "2i", 0.2062, 0.3174, 0.1404], ["C", "2i", 0.1177, 0.675, 0.5061], ["C", "2i", 0.1793, 0.6409, 0.282], ["C", "2i", 0.1974, 0.7839, 0.2954], ["C", "2i", 0.2312, 0.8304, 0.1862], ["C", "2i", 0.2386, 0.5963, 0.0629], ["C", "2i", 0.2534, 0.7373, 0.0654], ["C", "2i", 0.2655, 0.4972, 0.9423], ["C", "2i", 0.252, 0.0336, 0.7224], ["C", "2i", 0.2936, 0.7808, 0.9502], ["C", "2i", 0.2724, 0.2709, 0.8303], ["C", "2i", 0.3078, 0.544, 0.83], ["C", "2i", 0.3221, 0.6871, 0.8364], ["C", "2i", 0.3163, 0.3071, 0.7129], ["C", "2i", 0.3347, 0.4436, 0.7143], ["O", "2i", 0.1408, 0.5838, 0.3811], ["O", "2i", 0.1764, 0.1578, 0.2482], ["O", "2i", 0.2824, 0.0999, 0.4226], ["O", "2i", 0.2504, 0.1409, 0.8402], ["O", "2i", 0.3785, 0.3019, 0.3971], ["N", "2i", 0.1994, 0.5511, 0.1699], ["N", "2i", 0.2495, 0.3628, 0.9409], ["N", "2i", 0.2818, 0.1877, 0.3581], ["H", "2i", -0.0004, 0.7438, 0.4985], ["H", "2i", 0.071, 0.6103, 0.5699], ["H", "2i", 0.1858, 0.8565, 0.3883], ["H", "2i", 0.1334, 0.0437, 0.6505], ["H", "2i", 0.2391, 0.9396, 0.1928], ["H", "2i", 0.2637, 0.7335, 0.5433], ["H", "2i", 0.216, 0.9391, 0.7515], ["H", "2i", 0.3041, 0.89, 0.9561], ["H", "2i", 0.3565, 0.7185, 0.7483], ["H", "2i", 0.3367, 0.2299, 0.6241], ["H", "2i", 0.3719, 0.4743, 0.626], ["H", "2i", 0.4015, 0.034, 0.6808]], "relaxed_in": "r²SCAN+rVV10", "starting_structure": "a measured one from the Crystallography Open Database"}, "values": {"filled_shells": {"Ag 4d": {"electrons_per_atom": 9.9, "centre_eV": -1.58, "lower_mark_eV": -3.3, "upper_mark_eV": -0.2}, "C 2p": {"electrons_per_atom": 2.6, "centre_eV": -5.39, "lower_mark_eV": -9.5, "upper_mark_eV": -1.6}, "O 2p": {"electrons_per_atom": 4.3, "centre_eV": -4.19, "lower_mark_eV": -8.6, "upper_mark_eV": -1.2}, "N 2p": {"electrons_per_atom": 3.0, "centre_eV": -5.43, "lower_mark_eV": -9.5, "upper_mark_eV": -1.1}, "H 1s": {"electrons_per_atom": 0.7, "centre_eV": -5.85, "lower_mark_eV": -9.8, "upper_mark_eV": -3.1}}, "shares_within_0.3_eV_of_the_valence_band_top_percent": {"Ag 4d": 39, "C 2p": 22, "N 2p": 18, "O 2p": 14, "H 1s": 1, "the rest": 6}, "shares_within_0.3_eV_of_the_conduction_band_bottom_percent": {"C 2p": 71, "N 2p": 23, "the rest": 5}, "shares_of_the_highest_filled_state_percent": {"Ag 4d": 49, "N 2p": 22, "C 2p": 12, "O 2p": 8, "H 1s": 1, "the rest": 8}, "shares_of_the_lowest_empty_state_percent": {"C 2p": 71, "N 2p": 23, "the rest": 5}}, "ground_state": {"method": "r²SCAN+rVV10", "program": "our DFT code", "energy_above_hull_meV_per_atom": 353, "magnetic_order": "none"}, "notes_on_the_results": {"notes": ["The remaining notes are on the crystal's structure and ground state.", "Its volume ends 7% smaller than in the measured structure from which it began. The calculation leaves out thermal and zero-point expansion."]}, "run_times": {"this_property": ["Our DFT code, r²SCAN+rVV10 single point with density of states (70 atoms, 36 k-points, 324-point k-mesh for the density of states): 5.9 min on 16 vCPUs (Intel Xeon)."]}}